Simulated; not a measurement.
{"property": "adsorption energy", "adsorbate": "SiMe2(NMe2)2", "adsorbate_name": "bis(dimethylamino)dimethylsilane", "adsorbate_formula": "C6H18N2Si", "surface": "bare Al(111)", "series": ["Adsorption of SiMe2(NMe2)2 on the close-packed faces of bare metals, changing the metal"], "definition": "The energy of the slab with one adsorbate, less those of the relaxed clean slab and the free adsorbate, so that a negative one means binding. It has no zero-point, thermal or spin–orbit term.", "method": "Plane-wave PAW DFT, with a dipole correction and Gaussian smearing of 0.2 eV, extrapolated to none. r²SCAN+rVV10 relaxed the slabs at a cutoff of 570 eV with a shifted 2×2 mesh, and their energies are single points with a Γ-centred 3×3 mesh. rev-vdW-DF2 and vdW-DF2 each relaxed the lowest structure and its references again, with no search of its own (so a looser form may be lower in it) and with the slab scaled to its own lattice, at 510 eV (570 for vdW-DF2). The free adsorbate is in a box, at Γ with 0.01 eV of smearing, relaxed from a conformer that the learned potential OrbMol chose. The DFT code's cutoffs are the middle of a smooth edge, and its single points have its search for lower electronic states. The slab's runs have no spin.", "slab": "The slab was cut from the bulk crystal, with 4 atomic layers. The lowest 2 are held at the bulk's places. Its cell has 64 Al, and one adsorbate on one side, which is 0.91 per nm².", "search": "The learned potential PET-MAD with D3 and another learned potential proposed poses from 240 starts and 48 further moves. DFT took a few steps in 10 trials, and went on to relax 4. The search was for the whole molecule, and didn't look for its reactions, whose products may lie much lower. Starts were put in contact, so a barrier may lie between the gas and a structure here.", "known_errors": "Against 16 measured energies of NH₃ and small organic molecules on Cu, Ag, Au and Pt, r²SCAN+rVV10 failed our check. It missed them by 0.22 eV on average (31% of their mean), always binding too strongly, and changes between like cases by 0.22 eV (42%). The other methods' errors in the energies were 11% in rev-vdW-DF2, 34% in vdW-DF2 and 55% in RPBE (4 cases). None of those adsorbates had Si. Against the RPA on its own structures, on Cu, Ru, Mo and TiN, r²SCAN+rVV10 bound molecules more strongly by 0.42 eV on average (44%, in 38 cases), and atoms and radicals by 0.45 eV (12%, in 17). rev-vdW-DF2 did so by 21% and 13%. In 70 random cases, two searches that were at least as thorough as this one differed by over 0.05 eV in five (by up to 1.2 eV, or about 50%), and in a sixth only one of them found a minimum with the molecule whole. So a lower structure is missed in a few per cent or more. In 25 cases, 1.3 to 2 times the area moved the energy by 0.02 eV on average (1%), and 0.19 at most. On ten metallic faces two more held layers moved CO's and O's energies by 0.06 eV on average (2%), and by 0.13 at most.", "adsorption_energy_eV": {"r²SCAN+rVV10": -0.65, "rev-vdW-DF2": -0.71, "vdW-DF2": -0.47}, "agreement": "The 3 functionals agree on the sign. They span 0.24 eV, or 37% of r²SCAN+rVV10's value.", "log10_of_the_desorption_rate_per_s": {"about": "Only an estimate, which takes the binding energy for the barrier. Its prefactor of 1e16 per second is assumed, and could be off by two or three powers of ten. Each 0.1 eV of error in the energy is about another, and r²SCAN+rVV10 mostly binds too strongly, so the true rate is probably higher, and may lie outside the range. A reaction may come first.", "150 °C": {"r²SCAN+rVV10": 8, "range_over_the_functionals": [8, 10]}, "300 °C": {"r²SCAN+rVV10": 10, "range_over_the_functionals": [10, 12]}}, "in_r²SCAN+rVV10": {"geometry": {"about": "A bond here is a distance within 0.4 Å of the sum of two covalent radii, or 0.3 Å with H.", "binding": "1 of its N is bonded to 1 Al of the surface.", "bonds_to_the_surface": {"adsorbate N (which had bonds to 2 C and 1 Si) to surface Al": {"ang": [2.18], "bond_index_ICOBI": [0.43]}}, "height_of_its_lowest_N_over_the_outermost_Al_ang": 2.84, "its_most_changed_bonds_free_and_adsorbed_ang": {"Si–N": [[1.724, 1.847], [1.724, 1.72]], "C–N": [[1.445, 1.49], [1.448, 1.49], [1.445, 1.448], [1.448, 1.448]], "Si–C": [[1.871, 1.855], [1.871, 1.856]]}, "angles_free_and_adsorbed_deg": {"at its bonded N": [[112.5, 120.1, 124.5], [106.3, 107.4, 107.5]]}, "largest_move_in_the_slab_but_for_H_ang": {"Al": 0.7}, "shortest_distance_to_its_periodic_images_ang": 6.24}, "parts_of_the_energy_eV": {"straining_the_slab": 0.42, "straining_the_adsorbate": 0.4, "between_its_periodic_images_without_the_slab": -0.01, "joining_the_two_in_those_shapes": -1.46}, "rVV10's_term_within_the_whole_eV": -0.48, "bader_charges_e": {"warning": "Some basins in these runs were ill defined or lay off the nuclei, so these charges are less sure than usual.", "net_on_the_adsorbate's_atoms": -0.14, "at_its_closest_bonds_before_and_after": {"adsorbate N (which had bonds to 2 C and 1 Si)": [-1.53, -1.56], "surface Al": [0.01, 0.54]}}, "dipole_of_the_free_adsorbate_debye": 0.06, "work_function_clean_and_covered_eV": [4.17, 2.72], "other_relaxed_structures": [{"binding": "Its N is near enough to the surface's Al for a long or partial bond.", "closest_bonds": ["adsorbate N (which had bonds to 2 C and 1 Si) to surface Al, 2.40 Å"], "energy_from_the_same_zero_eV": -0.61}, {"binding": "1 of its N is bonded to 1 Al of the surface.", "closest_bonds": ["adsorbate N (which had bonds to 2 C and 1 Si) to surface Al, 2.21 Å"], "energy_from_the_same_zero_eV": -0.61}], "structure": {"about": "In Å, from the slab's nearest atom, with z along the outward normal.", "cell_ang": [[11.281, 0.0, 0.0], [-5.641, 9.77, 0.0], [0.0, 0.0, 28.0]], "adsorbate": ["Si -0.79 1.02 3.23", "C -2.60 0.85 2.88", "H -3.17 1.27 3.71", "H -2.86 1.41 1.98", "H -2.95 -0.18 2.72", "C -0.16 2.74 2.93", "H 0.93 2.84 2.93", "H -0.55 3.39 3.72", "H -0.52 3.12 1.98", "C -0.26 -1.54 2.56", "N 0.15 -0.16 2.17", "C 1.59 -0.04 2.54", "H -0.10 -1.70 3.63", "H -1.31 -1.70 2.31", "H 0.34 -2.27 2.01", "H 1.72 -0.16 3.62", "H 1.99 0.93 2.23", "H 2.17 -0.82 2.03", "C -1.32 -0.33 5.62", "N -0.52 0.62 4.89", "C 0.56 1.16 5.69", "H -2.14 -0.72 5.00", "H -1.76 0.13 6.51", "H -0.73 -1.19 5.96", "H 1.13 1.90 5.12", "H 1.25 0.38 6.02", "H 0.17 1.66 6.58"], "nearest_atoms_of_the_slab": ["Al 0.00 0.00 0.00", "Al -1.39 2.40 -0.74", "Al 1.41 -2.44 -0.74", "Al 2.82 -0.02 -0.76", "Al -2.78 -0.03 -0.72", "Al -1.39 -2.44 -0.74", "Al -4.22 2.42 -0.72", "Al 0.00 4.87 -0.71", "Al 1.41 2.40 -0.71", "Al 0.02 -4.91 -0.70", "Al 4.24 -2.46 -0.70"]}}, "as_the_other_functionals_relaxed_it": {"rev-vdW-DF2": {"lattice_longer_by_percent": 1.3, "bond_from_its_N_to_Al_ang": 2.21}, "vdW-DF2": {"lattice_longer_by_percent": 2.6, "binding": "Its N is near enough to the surface's Al for a long or partial bond. Within the slab 1 Al–Al bond opened.", "distance_from_its_N_to_Al_ang": 2.38}}, "orbital_levels_from_the_vacuum_eV": {"about": "An empty level within 1.2 eV of the vacuum is left out.", "r²SCAN+rVV10": {"free_adsorbate": {"highest_filled": -4.92}}}, "runs_below": "They are those on the slab with its adsorbate, and any that ran out of memory. The references' had like inputs, and are left out with their warnings. The first steps were stopped after six on purpose, which the DFT code can call a failure.", "run_times": ["relaxations with a learned potential, and not DFT (91 atoms): 13 s on one shared H100.", "search for poses with the learned potential PET-MAD-S 1.6.0 and D3 (91 atoms): 1,192 s on 16 vCPUs (Intel Xeon).", "r²SCAN+rVV10 first steps from several poses in the DFT code, 3 runs (91 atoms): 158 to 500 s each on 8 vCPUs (AMD EPYC, Intel Xeon).", "r²SCAN+rVV10 relaxation, 4 runs (91 atoms): 31 to 117 s each on 8 vCPUs (AMD EPYC, Intel Xeon).", "r²SCAN+rVV10 single point, 4 runs (91 atoms): 52 to 238 s each on 8 vCPUs (AMD EPYC).", "rev-vdW-DF2 relaxation (91 atoms): 200 s on 8 vCPUs (AMD EPYC).", "rev-vdW-DF2 single point (91 atoms): 42 s on 8 vCPUs (AMD EPYC).", "vdW-DF2 relaxation (91 atoms): 169 s on 8 vCPUs (AMD EPYC).", "vdW-DF2 single point (91 atoms): 52 s on 8 vCPUs (AMD EPYC)."]}